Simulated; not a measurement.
{"formula": "Mg2ZnAs2", "space_group": "P3m1", "property": "spin–orbit splittings at the band edges", "method": {"name": "r²SCAN with spin–orbit coupling", "program": "dft", "known_error": "In our tests on 11 semiconductors with no atom heavier than tellurium, r²SCAN's split-off energies were typically 5% under the measured ones (in Carrier and Wei, arXiv:cond-mat/0403409), while its gaps are usually too narrow, and its spin splittings have had only one test against measurement (Sakano et al., arXiv:1205.3005)."}, "notes": ["The bands, and so the gap, were made self-consistent with spin–orbit coupling, with no atom moved.", "Coordinates of k are in the reciprocal axes of the conventional cell."], "values": {"r²SCAN_gap_without_the_coupling_eV": 0.97, "r²SCAN_gap_with_the_coupling_eV": 0.9, "valence_top_at": "near k = (0.01, 0, 0)", "conduction_bottom_at": "near k = (0.43, 0, 0.35)", "valence_split_off_energy_eV": 0.28, "valence_spin_splitting_meV": 4, "valence_spin_splitting_coefficient_α_eV_Å": 0.18, "conduction_spin_splitting_meV": 3}, "structure": {"cell": {"a": 4.142, "c": 6.735}, "sites": [["Mg", "1a", 0, 0, 0], ["Mg", "1b", "1/3", "2/3", 0.3626], ["Zn", "1c", "2/3", "1/3", 0.7362], ["As", "1a", 0, 0, 0.6083], ["As", "1c", "2/3", "1/3", 0.1384]], "relaxed_in": "r²SCAN", "starting_structure": "a calculated one from the Materials Project"}, "ground_state": {"method": "r²SCAN", "program": "dft", "energy_above_hull_meV_per_atom": 9, "magnetic_order": "none"}, "notes_on_the_results": {"notes": ["Without the coupling, the valence edge at Γ has three levels within 93 meV. With it, the second pair of levels there lies 70 meV lower than the first, and the third 323 meV lower. That fits one threefold level which the crystal field has split, with a split-off energy of 279 meV, though the levels' orbitals weren't examined.", "Without the coupling, the conduction edge isn't a threefold level that lies clear of the other bands, so it gets no split-off energy.", "Spins at the valence edge: the band's two branches lie 4.2 meV apart. The edge lies 0.012 Å⁻¹ from Γ, where time reversal makes them meet, and 1.0 meV higher than the band there. Near Γ they part by 2αk, with a linear coefficient α of 0.18 eV Å across [0 0 1] and next to nothing along it. The spins circle round the point at right angles to k, in Rashba's pattern. Their component along any one axis makes up at most 50% of their squared length, with each direction of k weighted by its splitting squared. Rashba's pattern makes up 100% of the spins' squared length, with the same weights.", "Spins at the conduction edge: the band's two branches lie 2.6 meV apart. The edge lies 0.182 Å⁻¹ from L, where time reversal makes them meet, and 248 meV lower than the band there. That is more than the splitting, so the edge has been moved by something else, and no linear coefficient describes it.", "The remaining notes are on the crystal's structure and ground state.", "At its size, the gap in r²SCAN is typically 20 to 40% too narrow, by our tests, and can be under half the real one."]}, "run_times": {"this_property": ["r²SCAN+SOC single point with band energies (5 atoms, 144 k-points, with a search for the band edges over many further k-points): 7 s on 16 vCPUs (AMD EPYC)."]}}